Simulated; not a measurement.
{"step": "Ta(N(CH3)2)* → Ta(CH3NCH2)* + H*", "face": "TaSi₂(10-12)", "about": "Part of a network of reactions for the thermal atomic layer deposition of TaSi2 on itself. The slab was cut from the crystal at rev-vdW-DF2's lattice (a = 4.800, c = 6.586 Å), and is 7.6 Å thick, with its lowest 52% of atoms held and Si outermost. In rev-vdW-DF2 it had the lowest surface energy of 24 endings of 6 low-index faces that aren't polar, each in its smallest cell, at chemical potentials midway between those of the film's equilibria with its two neighbouring solids. In rev-vdW-DF2's tests of this slab with Cl, CO and an adatom, a finer k-mesh than the energies' moved an energy of adsorption by up to 0.009 eV (0.6%), a wider cell (where the site was the same) by 0.01 eV (0.7%), and more held layers by 0.06 eV (3.8%), where the percentages are of those energies' mean size.", "method": "Plane-wave PAW DFT in our DFT code. rev-vdW-DF2 made the structures and vibrations, from starts that learned potentials proposed, and r²SCAN+rVV10, optB88-vdW and RPBE are single points on those structures. optB88-vdW is close kin to rev-vdW-DF2, so their agreement shows little, and RPBE has no dispersion, so it binds large fragments too weakly. A star marks what is adsorbed. Each fragment is alone in its cell on a clean face, where a film that grows is crowded and rough. Energies are electronic, with no zero-point energy unless they say so. The slab is Ta27Si60, with its lowest 45 atoms held, in a cell of 1.53 nm² by 25 Å, with a dipole correction. Its k-mesh is 2×2 shifted for structures and 3×3 shifted for energies, which are extrapolated from a Gaussian smearing of 0.2 eV. Each energy had a search for lower electronic states. rev-vdW-DF2's also tested for a magnet, and the other methods have spin only where it found one. Wavenumbers are with the slab held still, so by the reduced mass the stretch of a bond to one of its atoms is too low, by up to about half where that atom is much the lighter. Reactants and products are each at their lowest found, and apart, from runs that aren't among those timed here. Atoms count as bonded within 1.22 times the sum of their covalent radii plus 0.1 Å, and hollows of different stacking aren't told apart.", "search": "The learned potential PET-MAD began 18 scans and 40 guesses with the bonds half made, and refined the lowest, which it also tried at 24 other places. Another learned potential climbed from 32 copies of the lowest tops. DFT tried 3 of the lowest paths, and a lower one may exist. Moves between sites and conformers are taken to be faster than the step. One calculator jumped between all these structures, which is the likely cause of any warning on its trajectory's energy.", "known_errors": ["Against 15 barriers of small molecules on Ru, Rh, Ir and NiAl, derived from measurements (three are those of functionals that match molecular beams, one of them RPBE), the mean absolute error was 0.41 eV (46% of the mean size) in rev-vdW-DF2, 0.50 (55%) in r²SCAN+rVV10, 0.35 (39%) in optB88-vdW and 0.16 (18%) in RPBE. On average rev-vdW-DF2 put the 7 from the gas 0.56 eV (77%) too low, the 5 splittings on the surface 0.29 eV (31%) too low and the 3 recombinations 0.28 eV (22%) too high. In rev-vdW-DF2, 29 differences between them of over 0.2 eV (0.87 on average) were 58% off, and 86% had the right sign. So rev-vdW-DF2 missed our pass mark (0.2 eV and 25%, with differences under 50% off and 85% right in sign). RPBE met it. Trends between faces are barely tested. No measured case had a halogen, a precursor or a large ligand, or was on Mo or a silicide.", "In all 26 whole reactions that were checked against tabulated enthalpies (of metal halides, carbonyls and RuO₄), all four methods put the way from the gaseous precursor to the film too far uphill, by a mean 1.6 to 1.9 eV a molecule (47% to 57% of the mean size). Their spread doesn't show this error, and how it's shared among the steps is unknown.", "A random 162 steps were searched again on PET-MAD alone, about three times as hard and from another seed. In rev-vdW-DF2 its top was over 0.1 eV lower (about 14% of a typical barrier) in 24, and that much higher in 11. Only 10 of the lower ones were converged saddles that lead to the products, and those were at most 0.5 eV lower.", "As a test of the program alone, VASP made r²SCAN+rVV10 single points on the same structures for 1099 steps of smaller fragments without spin. Its barriers differed from our DFT code's by a mean 0.004 eV (0.6% of their mean size), and by at most 0.03."], "outcome": "The top is a saddle that was converged on DFT's forces, with a negative curvature along its mode. DFT relaxations from its two sides gave the structures before and after it. Those could stop at 0.05 eV/Å, so either may be a shelf and no true minimum.", "top_above_the_reactants_eV": {"rev-vdW-DF2": 1.02, "r²SCAN+rVV10": 1.14, "optB88-vdW": 1.1, "RPBE": 1.19, "range": "0.17 eV, 15% of their mean size (0.12 eV without RPBE)"}, "reaction_energy_eV": {"rev-vdW-DF2": 0.11, "r²SCAN+rVV10": 0.09, "optB88-vdW": 0.15, "RPBE": 0.32, "range": "0.23 eV, 137% of their mean size (0.06 eV without RPBE)", "signs": "agree"}, "rates": {"about": "By transition-state theory, at kT/h over the highest in free energy of the top and the two sides, with no tunnelling, diffusion or count of equivalent paths. Where two fragments meet, a constant is per site, and is to be multiplied by both coverages. The adsorbate's atoms vibrate harmonically on a rigid slab, with imaginary modes and those under 50 cm⁻¹ raised to that, which understates the entropy of what is loosely bound.", "°C": [200, 300, 400], "forward": {"rev-vdW-DF2_zero_point_change_to_the_top_eV": -0.17, "rev-vdW-DF2_prefactor_over_the_top_at_300_°C_per_s": "2.1e+12", "log10_rate_constant_per_s": {"rev-vdW-DF2": [3.2, 4.8, 6.0], "r²SCAN+rVV10": [2.0, 3.8, 5.1], "optB88-vdW": [2.4, 4.2, 5.4], "RPBE": [1.5, 3.4, 4.8], "range": [1.7, 1.4, 1.2], "range_without_RPBE": [1.2, 1.0, 0.9]}}, "backward": {"rev-vdW-DF2_zero_point_change_to_the_top_eV": -0.05, "rev-vdW-DF2_prefactor_over_the_top_at_300_°C_per_s": "3.9e+13", "log10_rate_constant_per_s": {"rev-vdW-DF2": [4.3, 6.0, 7.2], "r²SCAN+rVV10": [2.9, 4.8, 6.2], "optB88-vdW": [3.9, 5.7, 6.9], "RPBE": [4.8, 6.4, 7.6], "range": [1.9, 1.6, 1.4], "range_without_RPBE": [1.4, 1.2, 1.0]}}}, "in_rev-vdW-DF2": {"apart": {"Ta(N(CH3)2)*": "Ta to 5 Si and 2 Ta", "Ta(CH3NCH2)*": "Ta to 5 Si and 2 Ta; C to 1 Si", "H*": "H to 1 Si and 1 Ta"}, "along_the_path": {"before": {"eV_against_the_top_on_the_structures_mesh": -1.02, "parting_C2–H3_Å": 1.11, "bonded": "Ta to 5 Si and 2 Ta"}, "top": {"eV_against_the_top_on_the_structures_mesh": 0.0, "parting_C2–H3_Å": 1.75, "bonded": "Ta to 5 Si and 2 Ta; H to 1 Ta"}, "after": {"eV_against_the_top_on_the_structures_mesh": -0.3, "parting_C2–H3_Å": 2.84, "bonded": "Ta to 5 Si and 2 Ta; H to 1 Ta"}}, "at_the_top": {"bonds_to_the_slab_Å": {"Ta1–Si(s)": [2.57, 2.58, 2.72, 2.77, 2.82], "Ta1–Ta(s)": [2.97, 3.31], "H3–Ta(s)": [2.24]}, "own_bonds_Å": {"Ta1–C2": 2.31, "Ta1–H3": 1.86, "Ta1–N6": 2.0, "C2–N6": 1.4, "N6–C7": 1.45}, "bader_charge_e": 0.54, "bader_charges_e": {"Ta1": 1.27, "C2": 0.2, "N6": -1.15, "C7": 0.36}, "work_function_eV": {"clean": 4.94, "with_it": 4.43}, "d_band_centre_of_the_bonded_atoms_when_clean_eV": 0.62, "largest_move_of_a_slab_atom_Å": 0.25, "wavenumbers_cm-1": "804i 32 61 88 115 133 156 174 224 280 409 515 577 791 942 1000 1055 1093 1160 1242 1392 1423 1436 1444 1560 2889 2923 2945 3000 3008", "structure_Å": "Ta1 0.00 0.00 0.90; C2 -0.89 -0.62 2.94; H3 -1.74 -0.42 1.43; H4 -1.19 0.24 3.55; H5 -1.49 -1.53 3.12; N6 0.48 -0.80 2.67; C7 1.29 -1.80 3.32; H8 2.24 -1.91 2.79; H9 1.49 -1.52 4.37; H10 0.77 -2.78 3.33; Si(s) 0.00 0.24 -1.65; Ta(s) -2.40 -0.71 -0.69; Ta(s) 0.77 2.76 -0.76; Si(s) 1.80 -1.36 -0.62; Si(s) -0.63 -2.51 -0.09; Si(s) 2.48 0.99 -0.01; Si(s) -1.64 1.82 0.07"}}, "run_times": ["a search for a fragment's poses with the learned potential PET-MAD (97 atoms): 1,609 s on 16 vCPUs (Intel Xeon).", "a search for a step's saddles with the learned potential PET-MAD (97 atoms): 582 s on 16 vCPUs (AMD EPYC).", "rev-vdW-DF2 search for a saddle and its ends in our DFT code, with the learned potential PET-MAD choosing the steps, 2 runs (97 atoms): 1,256 to 2,243 s each on 16 vCPUs (AMD EPYC, Intel Xeon).", "rev-vdW-DF2 relaxation of a slab in our DFT code (87 atoms): 36 s on 16 vCPUs (AMD EPYC).", "rev-vdW-DF2 single point on a slab in our DFT code, with a search for lower electronic states, 3 runs (87 to 97 atoms): 24 to 463 s each on 16 vCPUs (AMD EPYC, Intel Xeon).", "r²SCAN+rVV10 single point on a slab in our DFT code, with a search for lower electronic states, 2 runs (87 to 97 atoms): 135 to 510 s each on 16 vCPUs (AMD EPYC, Intel Xeon).", "optB88-vdW single point on a slab in our DFT code, with a search for lower electronic states, 2 runs (87 to 97 atoms): 43 to 76 s each on 16 vCPUs (AMD EPYC).", "RPBE single point on a slab in our DFT code, with a search for lower electronic states, 2 runs (87 to 97 atoms): 48 to 132 s each on 16 vCPUs (AMD EPYC).", "searches for saddles and their ends with a learned potential, and not DFT (97 atoms): 22 s on one shared H100.", "rev-vdW-DF2 force constants of an adsorbate by finite differences in our DFT code, 2 runs (97 atoms): 737 to 999 s each on 16 vCPUs (AMD EPYC)."]}